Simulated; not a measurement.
{"formula": "LiPt(SO4)2", "space_group": "C2/m", "property": "band gap", "method": {"name": "HSE06, without phonons or spin–orbit coupling", "program": "dft", "known_error": "In our one test on a magnet of a 4d or 5d metal HSE06's gap was about 2 eV wider than the measured one, and in 44 magnetic insulators of 3d metals it missed by 0.7 eV on average."}, "notes": ["Whether the gap is direct is judged in the zone of the magnetic cell, which is twice as large as the crystal's primitive cell and folds its bands.", "Excitations within a partly filled d shell can absorb light far below this gap.", "Spin–orbit coupling, which is left out, may change this gap.", "The remaining notes are on the crystal's structure and ground state.", "The magnetic orders were compared without spin–orbit coupling, which is strong on Pt, and can change which is lowest.", "r²SCAN can choose the wrong magnetic order, or give one to a crystal that really has none."], "values": {"band_gap_eV": 2.57, "gap_type": "indirect", "least_direct_gap_eV": 2.63, "band_gap_with_spin_orbit_eV": null, "sizes_of_the_largest_moments_within_atomic_spheres_μB": {"Pt": 0.57}}, "structure": {"cell": {"a": 8.308, "b": 5.126, "c": 6.585, "beta": 95.78}, "sites": [["Li", "2a", 0, 0, 0], ["Pt", "2c", 0, 0, 0.5], ["S", "4i", 0.3467, 0, 0.2723], ["O", "4i", 0.2363, 0, 0.0903], ["O", "4i", 0.2752, 0, 0.4652], ["O", "8j", 0.0424, 0.2621, 0.734]], "relaxed_in": "r²SCAN", "starting_structure": "a calculated one from the Alexandria database"}, "ground_state": {"method": "r²SCAN", "program": "dft", "energy_above_hull_meV_per_atom": 38, "band_gap_eV": 1.26, "band_gap_with_spin_orbit_eV": 1.21, "magnetic_order": "antiferromagnetic"}, "notes_on_the_results": {"notes": ["HSE06 with spin–orbit coupling isn't set up here for magnets. The change that the coupling makes in r²SCAN would leave a gap of 2.52 eV, but what it does to this partly filled shell there needn't hold in HSE06."]}, "run_times": {"this_property": ["HSE06 single point with band energies (24 atoms, 36 k-points, bands at 4 k-points, spin-polarised): 69 s on 16 vCPUs (Intel Xeon)."]}}